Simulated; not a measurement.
{"formula": "Ba3WO6", "space_group": "C2/m", "property": "band gap", "method": {"name": "HSE06, without phonons or spin–orbit coupling, but for the values that name the coupling", "program": "dft"}, "notes": ["The change that spin–orbit coupling makes to the gap is from HSE06 made self-consistent with it.", "Coordinates of k are in the reciprocal axes of the conventional cell."], "values": {"band_gap_eV": 4.04, "gap_type": "indirect", "valence_top_at": "zone-boundary point k = (0, 0, 0.5)", "conduction_bottom_at": "zone-boundary point k = (1, 0, 0)", "least_direct_gap_eV": 4.44, "least_direct_gap_at": "zone-boundary point k = (1, 0, 0)", "band_gap_with_spin_orbit_eV": 4.02, "least_direct_gap_with_spin_orbit_eV": 4.42}, "structure": {"cell": {"a": 10.536, "b": 6.11, "c": 6.317, "beta": 123.55}, "sites": [["Ba", "2a", 0, 0, 0], ["Ba", "4i", 0.2435, 0, 0.7283], ["W", "2d", 0, 0.5, 0.5], ["O", "4i", 0.2951, 0, 0.1988], ["O", "8j", 0.0583, 0.2774, 0.3519]], "relaxed_in": "r²SCAN", "starting_structure": "a calculated one from the Alexandria database"}, "ground_state": {"method": "r²SCAN", "program": "dft", "energy_above_hull_meV_per_atom": 30, "band_gap_eV": 3.05, "band_gap_with_spin_orbit_eV": 3.03, "magnetic_order": "none"}, "notes_on_the_results": {"notes": ["The remaining notes are on the crystal's structure and ground state.", "The crystal lies 30 meV per atom above another structure of this formula, one built by analogy with a form of Sr₃WO₆, in space group P1."], "on_the_method": {"known_error": "In our tests on 35 oxides of early transition metals to which it gave over 4 eV, HSE06's gap was always wider than the measured one, mostly an edge of absorption, by 1.0 eV on average."}}, "run_times": {"this_property": ["HSE06 single point with band energies, 2 runs (10 atoms, 3×3×3 k-mesh): 7 s (bands at 2 k-points) and 13 s (bands at 7 k-points) on 16 vCPUs (AMD EPYC).", "HSE06+SOC single point with band energies (10 atoms, 3×3×3 k-mesh, bands at 2 k-points): 42 s on 16 vCPUs (AMD EPYC).", "Together these used 17 vCPU-minutes."]}}